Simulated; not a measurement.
{"formula": "KCoTaS3", "space_group": "P2_1/m", "property": "magnetic ground state among collinear orders", "method": {"name": "r²SCAN", "program": "dft", "known_error": "On metals of V to Ni other than oxides and halides in our tests, it told rightly whether a magnet has a net moment or is an antiferromagnet in 82 of 96, made strong magnets' net moments 14% too large on average, and gave moments to 13 of 22 that have no magnetic order. Its competing phases and elements may have used any of our builds. Put on one zero, their energies agreed within 0.13 meV per atom in nine of ten, but about one magnetic run in fifty ended in another state."}, "notes": ["The moments are spins alone, and a site's is that within a sphere whose radius is about 0.4 of its atom's shortest bond.", "A label such as S3 counts that element's sites, in the structure's order.", "The values with spin–orbit coupling rest on a further run, with no atom moved and the spins started along c. All the others leave it out.", "Moments that are too large can reverse the polarisation's sign, as they do in iron.", "In our tests r²SCAN made most magnetic metals' net moments too large, a few by over half. A weak moment can be several times too large, and even a large one may not be real.", "Without a U, r²SCAN can turn an insulating sulfide or selenide with moments into a metal, as r²SCAN did GaV₄S₈ in our tests, though most such metals had no gap in HSE06 either.", "r²SCAN puts the magnetic metals Cr, Fe and Co too low in energy beside many of their compounds, so this crystal's energy above the hull may be too high."], "caution": "Some of these results are doubtful; see the notes after them.", "values": {"magnetic_order": "ferromagnetic", "kind_of_order_is_decided_in_this_method": false, "net_moment_μB_per_formula_unit": 1.21, "magnetisation_T": 0.12, "site_moments_μB": {"Co": 1.47, "Ta": -0.19, "S3": 0.07}, "spin_polarisation_at_fermi_level_percent": -27, "with_spin_orbit": {"sizes_of_spin_moments_μB": {"Co": 1.46, "Ta": 0.2}, "net_spin_moment_μB_per_formula_unit": 1.17}, "without_it_on_the_same_k_points": {"sizes_of_spin_moments_μB": {"Co": 1.46, "Ta": 0.21}, "net_spin_moment_μB_per_formula_unit": 1.16}, "list_of_orders": [{"order": "spins opposed in none of the Co–Co pairs at 2.56 Å, none at 7.87 Å and all at 8.10 Å", "energy_meV_per_magnetic_atom": -0.2}, {"order": "spins opposed in none of the Co–Co pairs at 2.56 Å, all at 7.87 Å and all at 8.10 Å", "energy_meV_per_magnetic_atom": 0.0}, {"order": "parallel spins", "energy_meV_per_magnetic_atom": 0}, {"order": "spins opposed in none of the Co–Co pairs at 2.56 Å, all at 7.87 Å and none at 8.10 Å", "energy_meV_per_magnetic_atom": 0.7}, {"order": "spins opposed in all of the Co–Co pairs at 2.56 Å, all at 7.87 Å and all at 8.10 Å", "energy_meV_per_magnetic_atom": 166}]}, "structure": {"cell": {"a": 8.371, "b": 3.515, "c": 9.143, "beta": 114.48}, "sites": [["K", "2e", 0.2371, 0.25, 0.2568], ["Co", "2e", 0.085, 0.25, 0.6055], ["Ta", "2e", 0.6995, 0.25, 0.173], ["S", "2e", 0.1116, 0.25, 0.8598], ["S", "2e", 0.5327, 0.25, 0.8623], ["S", "2e", 0.7805, 0.25, 0.4565]], "relaxed_in": "r²SCAN", "starting_structure": "a calculated one from the Alexandria database"}, "ground_state": {"method": "r²SCAN", "program": "dft", "energy_above_hull_meV_per_atom": 18}, "notes_on_the_results": {"notes": ["By their coarse meshes of k-points, the list's energies can be several meV off.", "The polarisation is averaged over about 0.1 eV, and is negative since it favours the minority spin.", "The magnetic order is undecided, since the lowest states are too close to rank with confidence. One of them has opposed spins and no net moment, and the values are for another.", "This is the lowest state found from 16 collinear starts. The list's distances and energies, per Co, are from rougher runs with fewer k-points, on the structure relaxed from parallel spins. The differences below zero are too small for those runs to tell, and the lowest had no final run. The list leaves out further states, from +31 up."]}}